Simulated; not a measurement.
{"formula": "Sr2PdZn3", "space_group": "Fmmm", "property": "Bader charges", "method": {"name": "r²SCAN, with Bader's analysis of the density", "program": "our DFT code", "known_error": "In our tests on over 100 crystals, our DFT code's and VASP's mean charges of an element differed by 0.01 e in the median, and by about 0.3 e at most, in perchlorates, where our DFT code's match a calculation with all the electrons."}, "notes": ["Sites are numbered by element in the order of the structure's list, and are given only where an element's atoms differ by 0.05 e or more.", "A Bader charge is not an oxidation state: in a salt it's usually smaller, and in an alloy it also counts how the atoms share the space.", "Our own script averages the atoms' charges, and gives any maximum of the density on a bond between two like atoms of a non-metal or metalloid to those atoms.", "Electrons between the atoms, as in an electride, count as an atom's unless the density has a maximum there."], "structure": {"cell": {"a": 8.545, "b": 8.915, "c": 15.425}, "sites": [["Sr", "8f", 0.25, 0.25, 0.25], ["Sr", "8g", 0.2448, 0, 0], ["Pd", "8i", 0, 0, 0.1664], ["Zn", "8i", 0, 0, 0.3315], ["Zn", "16m", 0, 0.248, 0.0838]], "relaxed_in": "r²SCAN", "starting_structure": "a calculated one from the Alexandria database"}, "values": {"mean_charges_e": {"Sr": 1.36, "Pd": -1.19, "Zn": -0.51}, "charges_of_unlike_sites_e": {"Zn1": -0.46, "Zn2": -0.53}, "mean_basin_volumes_Å3": {"Sr": 20.3, "Pd": 30.7, "Zn": 25.2}}, "ground_state": {"method": "r²SCAN", "program": "our DFT code", "energy_above_hull_meV_per_atom": 16, "magnetic_order": "none"}, "notes_on_the_results": {"notes": ["The remaining notes are on the crystal's structure and ground state.", "Another structure of this formula, one from Alexandria in space group Pmm2, lies 6 meV per atom below the crystal."]}, "run_times": {"this_property": ["Our DFT code, r²SCAN single point with Bader charges (12 atoms, 288 k-points): 74 s on 4 vCPUs (Intel Xeon)."]}}